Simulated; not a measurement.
{"formula": "Ba5Bi2OTe", "space_group": "P4/mmm", "property": "Seebeck coefficient against doping and temperature", "of": {"carriers": "holes"}, "method": {"name": "Boltzmann equation at a constant relaxation time, on HSE06's bands with spin–orbit coupling", "program": "The DFT code and BoltzTraP2 26.3.1", "known_error": "In our tests on 16 doped crystals with gaps under 1 eV in r²SCAN, it missed 66 measured coefficients by 20 μV/K in the median, and nine in ten by under 70. Our tests had bands that were fitted to HSE06's levels at fewer k-points. Our checks add no k-points between the lines that a note describes, so a value can occasionally be off by several times what they show, above all where many bands cross near an edge, as in a supercell."}, "notes": ["The undoped values hang on the gap, and the coefficient above all on the assumption that electrons and holes have the same relaxation time. At 300 K they hold only for a perfect crystal, since a real one's defects can outnumber so few carriers.", "Each mass is that of one parabolic band with as many holes and the same conductivity or Seebeck coefficient. Those are of the holes alone, and count the undoped crystal's own among them.", "While one sign of carrier conducts, the coefficient depends on how the relaxation time changes with energy, and not on its length. The second set of values has scattering in proportion to the density of states, which in doped crystals missed measurements by more, nearly always falling short, and sometimes had the wrong sign.", "The highest power factor is sought among the dopings of 10¹⁷ to 10²¹ per cm³ that give the coefficient the carriers' own sign, and leave the Fermi level within 0.5 eV of the gap.", "Doping only moves the Fermi level in the static crystal's bands, which is crude at 10²¹ per cm³. Phonon drag and polarons are left out, and whether the crystal can be so doped or so heated isn't calculated.", "The remaining notes are on the crystal's structure and ground state.", "The ground state's two gaps alone don't show whether spin–orbit coupling has inverted the bands.", "Without spin–orbit coupling, the gap in r²SCAN+rVV10 of a compound of Pb, Bi or Po can be far wider than the real one, as it is in PbTe and Bi₂Te₃.", "With spin–orbit coupling a gap in r²SCAN+rVV10 is usually too narrow, unless the bands are inverted, so it needn't be nearer the real one than the gap without."], "caution": "Some of these results are doubtful; see the notes after them.", "structure": {"cell": {"a": 5.224, "c": 12.808}, "sites": [["Ba", "1a", 0, 0, 0], ["Ba", "2e", 0, 0.5, 0.5], ["Ba", "2h", 0.5, 0.5, 0.2615], ["Bi", "2g", 0, 0, 0.2948], ["O", "1d", 0.5, 0.5, 0.5], ["Te", "1c", 0.5, 0.5, 0]], "relaxed_in": "r²SCAN+rVV10", "starting_structure": "a calculated one from the Alexandria database"}, "values": {"net_doping_per_cm3": [1e+18, 1e+19, 1e+20, 1e+21], "seebeck_coefficient_microvolt_per_K": {"300 K": [324, 145, 25, null], "600 K": [361, 212, 59, null], "900 K": [140, 240, 97, null]}, "seebeck_coefficient_with_scattering_by_density_of_states_microvolt_per_K": {"300 K": [264, 103, -2, null], "600 K": [319, 169, 9, null], "900 K": [162, 194, 32, null]}, "seebeck_coefficient_by_axis_microvolt_per_K": {"a": {"300 K": [324, 146, 24, null], "600 K": [364, 212, 55, null], "900 K": [153, 239, 91, null]}, "c": {"300 K": [265, 78, 141, null], "600 K": [142, 219, 260, null], "900 K": [-201, 293, 281, null]}}, "conductivity_over_relaxation_time_1e18_per_ohm_m_s": {"300 K": [0.18, 1.6, 9.6, null], "600 K": [0.16, 1.4, 9.0, null], "900 K": [0.42, 1.2, 8.2, null]}, "conductivity_over_relaxation_time_by_axis_1e18_per_ohm_m_s": {"a": {"300 K": [0.26, 2.4, 14, null], "600 K": [0.24, 2.1, 13, null], "900 K": [0.6, 1.8, 12, null]}, "c": {"300 K": [0.0087, 0.056, 0.22, null], "600 K": [0.0066, 0.04, 0.5, null], "900 K": [0.044, 0.06, 0.82, null]}}, "undoped_seebeck_coefficient_microvolt_per_K": {"300 K": 168, "600 K": 99, "900 K": 66}, "undoped_seebeck_coefficient_with_scattering_by_density_of_states_microvolt_per_K": {"300 K": 161, "600 K": 118, "900 K": 114}, "undoped_seebeck_coefficient_by_axis_microvolt_per_K": {"a": {"300 K": 196, "600 K": 119, "900 K": 82}, "c": {"300 K": -473, "600 K": -378, "900 K": -275}}, "undoped_conductivity_over_relaxation_time_1e18_per_ohm_m_s": {"300 K": 0.00053, "600 K": 0.063, "900 K": 0.38}, "undoped_conductivity_over_relaxation_time_by_axis_1e18_per_ohm_m_s": {"a": {"300 K": 0.00076, "600 K": 0.09, "900 K": 0.55}, "c": {"300 K": 6.7e-05, "600 K": 0.0077, "900 K": 0.051}}, "undoped_carriers_of_each_sign_per_cm3": {"300 K": 1700000000000000.0, "600 K": 2.6e+17, "900 K": 1.9e+18}, "fermi_level_below_the_valence_band_top_eV": {"300 K": [-0.03, 0.05, 0.25, null], "600 K": [-0.12, 0.01, 0.24, null], "900 K": [-0.17, -0.05, 0.21, null]}, "conductivity_mass_in_electron_masses": {"300 K": [0.16, 0.17, 0.29, null], "600 K": [0.19, 0.2, 0.31, null], "900 K": [0.23, 0.24, 0.34, null]}, "seebeck_mass_in_electron_masses": {"300 K": [0.26, 0.27, 0.18, null], "600 K": [0.25, 0.25, 0.22, null], "900 K": [0.25, 0.25, 0.25, null]}, "highest_power_factor_over_relaxation_time_1e10_W_per_m_K2_s": {"300 K": 3.5, "600 K": 6.6, "900 K": 9.4}, "doping_at_that_power_factor_per_cm3": {"300 K": 9e+18, "600 K": 2e+19, "900 K": 3e+19}, "seebeck_coefficient_at_that_power_factor_microvolt_per_K": {"300 K": 153, "600 K": 170, "900 K": 164}, "gap_of_these_bands_eV": 0.39}, "ground_state": {"method": "r²SCAN+rVV10", "program": "dft", "energy_above_hull_meV_per_atom": 32, "magnetic_order": "none"}, "notes_on_the_results": {"notes": ["HSE06's levels were calculated at every k-point. A rough fit to them, from r²SCAN's bands, served only to choose the first of those k-points.", "The bands have a gap of 0.39 eV, against a gap of 0.25 eV in r²SCAN with spin–orbit coupling.", "The sums count the calculated bands' states within 1.2 eV of the band edges, with BoltzTraP2's limit on the Fermi function's argument (fd._FD_XMAX) set to 60. For the second set, our script finds the mean squared velocity at each energy in bins of 0.005 meV, on up to eight randomly shifted k-meshes.", "BoltzTraP2 interpolated the bands from 176 k-points that symmetry leaves distinct, and misses further points near the edges by about 1 meV. The crystal's lattice planes lie up to 12.8 Å apart, so each k-point near a band edge was put on a line of 16 across the zone, at right angles to those planes. As a check, the sums were repeated with lines of half as many, and with a Fourier series that is smoother from one line to the next, each time with other random shifts. That changes the given tables of Seebeck coefficients and conductivities by 4% or less, with a coefficient's size taken as at least 86 μV/K and at most 500.", "The undoped crystal's own electrons and holes change the coefficient by 10 μV/K or more up to 10¹⁸ per cm³ at 600 K and up to 10¹⁹ at 900 K, and the second set's often at heavier doping and lower temperature too. Those values hang on the gap, and on giving electrons and holes the same relaxation time.", "A null Seebeck coefficient at one doping is where the Fermi level would lie over 0.5 eV beyond the gap, which wasn't calculated.", "The values without an axis are for grains of all orientations side by side. It can conduct under 5% as well along c as it does at best, so the coefficient there is of little use, and a few carriers of the other sign can set it."]}, "run_times": {"this_property": ["r²SCAN single point, 2 runs (9 atoms): 10 s (32 k-points) and 13 s (100 k-points) on 4 vCPUs (AMD EPYC).", "r²SCAN single point with band energies, 4 runs (9 atoms, 72 k-points): from 13 s (bands at 6 k-points) to 31 s (bands at 55 k-points) on 4 vCPUs (AMD EPYC), summing to 73 s.", "r²SCAN+SOC single point with band energies, 6 runs (9 atoms, 64 k-points): from 7 s (bands at 3 k-points) to 48 s (bands at 18 k-points) on 16 vCPUs, summing to 1.8 min.", "Gaussian-process model of a hybrid's correction to the bands, 4 runs: 1 s each on 4 vCPUs (Intel Xeon), summing to 4 s.", "HSE06+SOC single point with band energies, 3 runs (9 atoms, 16 k-points, light settings): from 58 s to 88 s (both of those: bands at 12 k-points) on 16 vCPUs, summing to 3.6 min.", "HSE06+SOC single point with band energies, 2 runs (9 atoms, 16 k-points, light settings): 19 min (bands at 87 k-points) and 26 min (bands at 117 k-points) on 16 vCPUs (Intel Xeon).", "BoltzTraP2, band interpolation and Boltzmann transport, 3 runs (9 atoms, 11 bands): from 14 s (176 irreducible k-points) to 15 s (107 irreducible k-points) on 4 vCPUs (AMD EPYC), summing to 43 s.", "Together these used 14 vCPU-hours."]}}